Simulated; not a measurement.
{"formula": "Ag6Cu6Sb4SeS12", "space_group": "I-43m", "property": "magnetic ground state among collinear orders", "method": {"name": "r²SCAN", "program": "dft", "known_error": "On metals with no moment on V to Ni or in an f shell in our tests, it told rightly whether a magnet has a net moment or is an antiferromagnet in 4 of 7, gave moments to 7 of 18 that have no magnetic order, and made weak magnets' moments several times too large. Its competing phases and elements may have used any of our builds. Put on one zero, their energies agreed within 0.13 meV per atom in nine of ten, but about one magnetic run in fifty ended in another state."}, "notes": ["The moments are spins alone, and a site's is that within a sphere whose radius is about 0.4 of its atom's shortest bond.", "The values with spin–orbit coupling rest on a further run, with no atom moved and the spins started along c. All the others leave it out."], "caution": "Some of these results are doubtful; see the notes after them.", "values": {"magnetic_order": "ferromagnetic", "kind_of_order_is_decided_in_this_method": true, "net_moment_μB_per_formula_unit": 1.99, "magnetisation_T": 0.038, "site_moments_μB": {"Cu": 0.17, "S": 0.05}, "spin_polarisation_at_fermi_level_percent": -80, "with_spin_orbit": {"sizes_of_spin_moments_μB": {"Cu": 0.17}, "net_spin_moment_μB_per_formula_unit": 1.93}, "without_it_on_the_same_k_points": {"sizes_of_spin_moments_μB": {"Cu": 0.17}, "net_spin_moment_μB_per_formula_unit": 1.97}, "list_of_orders": [{"order": "parallel spins", "energy_meV_per_magnetic_atom": 0}, {"order": "no moments", "energy_meV_per_magnetic_atom": 9.4}]}, "structure": {"cell": {"a": 10.732}, "sites": [["Ag", "12e", 0.2408, 0, 0], ["Cu", "12d", 0.25, 0.5, 0], ["Sb", "8c", 0.2248, 0.2248, 0.2248], ["Se", "2a", 0, 0, 0], ["S", "24g", 0.1297, 0.1297, 0.6209]], "relaxed_in": "r²SCAN", "starting_structure": "a calculated one from the Open Quantum Materials Database"}, "ground_state": {"method": "r²SCAN", "program": "dft", "energy_above_hull_meV_per_atom": 26}, "notes_on_the_results": {"notes": ["By their coarse meshes of k-points, the list's energies can be several meV off.", "The polarisation is averaged over about 0.1 eV, and is negative since it favours the minority spin.", "DFT often gives a metal weak moments that the real one lacks, so this one's may not be real.", "This is the lowest state found from 14 collinear starts. The list's distances and energies, per Cu, are from rougher runs with fewer k-points, on the structure relaxed from parallel spins. With the full k-points, and relaxed only where that promised a gain, the best other state lies 8.3 meV per Cu higher.", "The Cu ions lie on a symmetry axis and, by a rough count from the net moment, may have their d level partly filled. Uniform strains that split it led to no clearly lower state, but no run started from a Jahn–Teller distortion that alternates from ion to ion. So r²SCAN could have missed a gap that needs such a distortion, or an order of the orbitals or charges.", "The ground state's Fermi level lies about 0.3 eV below a gap of about 1.0 eV, with 2 holes between them for every 29 atoms. The majority spin has a gap of 1.28 eV, with the Fermi level within 0.05 eV of its lower edge."]}}